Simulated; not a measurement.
{"formula": "Ti2Sn", "space_group": "Cmcm", "property": "Bader charges", "method": {"name": "r²SCAN, with Bader's analysis of the density", "program": "our DFT code", "known_error": "In our tests on over 100 crystals, our DFT code's and VASP's mean charges of an element differed by 0.01 e in the median, and by about 0.3 e at most, in perchlorates, where our DFT code's match a calculation with all the electrons."}, "notes": ["Sites are numbered by element in the order of the structure's list, and are given only where an element's atoms differ by 0.05 e or more.", "A Bader charge is not an oxidation state: in a salt it's usually smaller, and in an alloy it also counts how the atoms share the space.", "Our own script averages the atoms' charges, and gives any maximum of the density on a bond between two like atoms of a non-metal or metalloid to those atoms.", "Electrons between the atoms, as in an electride, count as an atom's unless the density has a maximum there.", "The values leave out spin–orbit coupling.", "The remaining notes are on the crystal's structure and ground state.", "r²SCAN can give a metal moments that are too large, or that the real one lacks, and can choose the wrong order."], "values": {"mean_charges_e": {"Ti": 0.76, "Sn": -1.52}, "charges_of_unlike_sites_e": {"Ti1": 0.85, "Ti2": 0.67}, "mean_basin_volumes_Å3": {"Ti": 14.0, "Sn": 27.7}}, "structure": {"cell": {"a": 3.626, "b": 13.944, "c": 4.416}, "sites": [["Ti", "4c", 0, 0.0697, 0.25], ["Ti", "4c", 0, 0.739, 0.25], ["Sn", "4c", 0, 0.3979, 0.25]], "relaxed_in": "r²SCAN", "starting_structure": "a calculated one from the Open Quantum Materials Database"}, "ground_state": {"method": "r²SCAN", "program": "our DFT code", "energy_above_hull_meV_per_atom": 26, "magnetic_order": "ferrimagnetic"}, "notes_on_the_results": {"notes": ["The remaining notes are on the crystal's structure and ground state.", "The crystal lies 26 meV per atom above another structure of this formula, a measured one (COD 1527932) in space group P6_3/mmc."]}, "run_times": {"this_property": ["Our DFT code, r²SCAN single point with Bader charges (6 atoms, 960 k-points, spin-polarised): 52 s on 16 vCPUs (Intel Xeon)."]}}